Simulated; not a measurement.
{"formula": "Nb5Mo3", "space_group": "P4/mmm", "property": "optical response and colour of a metal", "method": {"name": "r²SCAN", "program": "dft", "known_error": "In our tests on 21 metals, its reflectance near 633 nm missed the measured one by 4 percentage points in the median, but by 19 to 28 in copper, TiN and AuAl₂, and in an earlier test by 38 in VN."}, "notes": ["The spectrum is that of independent particles, without local fields or spin–orbit coupling. The free electrons' damping isn't calculated, but taken as 0.1 eV. The transitions between bands are smeared by 0.1 eV, and their lifetimes, which would smooth peaks and dips, are left out.", "A reflectance is a flat surface's at normal incidence, and the colour is that of its mirror reflection in daylight. They and ε are means over polarisations. The film is free-standing and has that mean ε, and the sunlight is AM1.5G. The sphere is far smaller than the wavelength, and a value for a range is a mean over photon energy.", "The lowest plasmon is taken as the first energy at which ε₁ rises through zero with an ε₂ under 2, or under 5 if that zero is sharp. The strongest peak of energy loss can lie far higher. Over 8 eV ε₁ often grazes zero, so the plasmon can be many eV wide, and another zero could have counted. Its energy hasn't been tested against measurement."], "values": {"unscreened_plasma_energy_of_free_electrons_eV": 7.23, "least_unscreened_plasma_energy_over_polarisations_eV": 6.29, "polarisation_of_plasmon_and_onset": "across c", "lowest_plasmon_eV": 11.01, "interband_onset_eV": null, "reflectance_percent": {"450 nm": 59, "550 nm": 59, "633 nm": 61, "650 nm": 61}, "permittivity_at_633_nm": {"ε1": -3.3, "ε2": 27}, "interband_ε2": {"0.5 eV": 69, "0.75 eV": 46, "1 eV": 32, "1.25 eV": 29, "1.5 eV": 28, "2 eV": 26, "3 eV": 21, "5 eV": 21}, "plasmonic_quality_−ε1/ε2_at_633_nm": 0.12, "colour_CIELAB": {"L*": 82, "a*": 1, "b*": 0, "C*": 1}, "sunlight_absorbed_by_an_opaque_piece_percent": 32, "daylight_through_a_10_nm_film_percent": 16, "width_of_hyperbolic_range_eV": 0.0, "absorption_of_a_small_sphere_in_water_um2_per_um3": {"400 to 700 nm": 11, "700 to 1350 nm": 4.0}, "mean_interband_ε2_from_800_to_2500_nm": 38}, "structure": {"cell": {"a": 3.232, "c": 13.038}, "sites": [["Nb", "1a", 0, 0, 0], ["Nb", "2g", 0, 0, 0.2435], ["Nb", "2h", 0.5, 0.5, 0.379], ["Mo", "1b", 0, 0, 0.5], ["Mo", "2h", 0.5, 0.5, 0.1246]], "relaxed_in": "r²SCAN", "starting_structure": "a calculated one from the Open Quantum Materials Database"}, "ground_state": {"method": "r²SCAN", "program": "dft", "energy_above_hull_meV_per_atom": 0, "magnetic_order": "none"}, "notes_on_the_results": {"notes": ["The free electrons' plasma energy is 7.23 eV (7.7 across c and 6.3 along c). The plasmon is given for light polarised across c, where the crystal conducts best. That polarisation's ε₁ first rises through zero at 3.45 eV, but with an ε₂ of 17 that is too damped to count as a plasmon. The lowest zero that is sharp, or has little loss, is the plasmon at 11.01 eV.", "Up to 8 eV, the mean ε₂ of the transitions between bands has a local peak of 23 at 4.8 eV. For light polarised across c, the ε₂ of the transitions between bands is already over 1 at 0.3 eV, the lowest energy that is looked at, so no onset is given. A clear window, in which it stays under 1 just above the plasmon, is looked for only where the plasmon lies under 5 eV.", "The absorption of a small sphere of it in water has no strong, clear peak between 0.5 and 5 eV, but rises to 23 μm² per μm³ by 5 eV. The sphere's plasmon needs ε₁ near −3.5 and a small ε₂.", "From 3.87 eV to 4.00 eV, ε₁ is negative for one polarisation and positive for another. But to count as hyperbolic it has to be larger in size than ε₂ in both, and no such range is 0.05 eV wide. Within that stretch it comes nearest at 3.95 eV, where ε is −0.40 + 20i across c and 0.35 + 20i along c."]}, "run_times": {"this_property": ["r²SCAN single point with independent-particle optics (8 atoms, 484 k-points, 81 empty bands): 13 min on 4 vCPUs (AMD EPYC)."]}}